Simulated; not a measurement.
{"formula": "ZrTi3Co2", "space_group": "Cmcm", "property": "relaxed structure and formation energy", "method": {"name": "r²SCAN", "program": "dft", "known_error": "On alloys and other crystals with few anions or none in our tests, it missed measured formation enthalpies by 0.05 eV per atom and volumes by 1.5% on average. Its competing phases and elements may have used any of our builds. Put on one zero, their energies agreed within 0.13 meV per atom in nine of ten, but about one magnetic run in fifty ended in another state."}, "notes": ["A learned potential took the relaxation's first steps, and DFT finished it. No distortion of lower symmetry was looked for, except any that an order of spins or orbitals brings, so the crystal may be unstable against one.", "The hull is built from a list of measured and predicted phases of these elements, in the same method. Most of those were relaxed by a learned potential and then loosely by DFT, which in a few left the potential's cell as it was.", "In our tests the cohesive energies of 22 transition metals missed by 0.4 eV per atom on average, and a compound carries its elements' errors in proportion.", "The states at the Fermi level are averaged over about 0.1 eV.", "A label such as Ti1 counts that element's sites, in the structure's order.", "The formation energy is relative to ω-Zr (lower in r²SCAN than its usual form), ω-Ti (lower in r²SCAN than its usual form) and ferromagnetic fcc Co (lower in r²SCAN than its usual form).", "Our list of phases has no other structure of this formula, so none was compared.", "r²SCAN puts the magnetic metals Cr, Fe and Co too low in energy beside many of their compounds, so one that has been made can seem unstable, most of all where that element is among its competing phases. In our tests, the formation energies of CoSb, Co₂P, Zr₂Co, HfCo₂, FeGe, FeSi and Cr₃Si lay about 0.1 to 0.2 eV per atom above measured ones, but those of Pt's alloys with Cr or Fe (CrPt₃, FePt, FePt₃ and Fe₃Pt) lay about as far below."], "caution": "Some of these results are doubtful; see the notes after them.", "structure": {"cell": {"a": 8.908, "b": 8.003, "c": 5.264}, "sites": [["Zr", "4c", 0, 0.1094, 0.25], ["Ti", "4c", 0, 0.4618, 0.25], ["Ti", "8g", 0.17, 0.7677, 0.25], ["Co", "8e", 0.2616, 0, 0]], "relaxed_in": "r²SCAN", "before_relaxation": {"source": "a calculated one from the Alexandria database", "space_group": "Cmcm", "cell": {"a": 8.957, "b": 8.031, "c": 5.259}, "sites": [["Zr", "4c", 0, 0.1064, 0.25], ["Ti", "4c", 0, 0.4566, 0.25], ["Ti", "8g", 0.1664, 0.7666, 0.25], ["Co", "8e", 0.2631, 0, 0]]}}, "values": {"formation_energy_eV_per_atom": -0.172, "energy_above_hull_meV_per_atom": 100, "cohesive_energy_eV_per_atom": 5.04, "band_gap_eV": 0.0, "states_at_fermi_level_per_eV_per_atom": 0.84, "unenhanced_sommerfeld_coefficient_mJ_per_K2_per_mol_of_atoms": 1.98, "density_g_per_cm3": 6.24, "volume_Å3_per_atom": 15.64, "magnetic_order": "ferrimagnetic", "kind_of_order_is_decided_in_this_method": true, "net_moment_μB_per_formula_unit": 0.03, "dimensions_of_bonding": 3, "is_polar": false, "nearest_neighbours_Å": {"Ti–Co": 2.42, "Zr–Co": 2.82}, "neighbours": {"Zr": "4 Co at 2.82 Å, 9 Ti at 2.82 to 3.20 Å and 2 Zr at 3.16 Å", "Ti1": "4 Co at 2.52 Å, 6 Ti (2 at 2.70, 2 at 2.88 and 2 at 3.32 Å) and 1 Zr at 2.82 Å", "Ti2": "4 Co (2 at 2.42 and 2 at 2.59 Å), 5 Ti at 2.88 to 3.32 Å and 4 Zr (1 at 3.13, 2 at 3.19 and 1 at 3.20 Å)", "Co": "6 Ti (2 at 2.42, 2 at 2.52 and 2 at 2.59 Å), 2 Co at 2.63 Å and 2 Zr at 2.82 Å"}, "lowest_mixture_of_other_formulas": [{"formula": "TiCo", "space_group": "Pm-3m", "share_of_atoms": 0.667, "formation_energy_eV_per_atom": -0.408, "structure_is_from": "the Materials Project"}, {"formula": "Ti", "share_of_atoms": 0.167}, {"formula": "Zr", "share_of_atoms": 0.167}], "energy_above_that_mixture_meV_per_atom": 100}, "notes_on_the_results": {"notes": ["DFT often gives a metal weak moments that the real one lacks, so this one's may not be real."]}, "run_times": {"relaxation_and_ground_state": ["The learned potential PET-OMat, first guess at the structure, which DFT may not use (12 atoms): 11 s on 4 vCPUs (AMD EPYC).", "r²SCAN single point, 2 runs (12 atoms): 21 s (48 k-points, spin-polarised) and 24 s (250 k-points, light settings) on 4 vCPUs (AMD EPYC).", "r²SCAN single point, 19 runs (spin-polarised): from 12 s (12 atoms, 256 k-points, light settings) to 2.1 min (24 atoms, 5×5×5 k-mesh, light settings) on 16 vCPUs (AMD EPYC), summing to 15 min.", "r²SCAN relaxation (12 atoms, 200 k-points, spin-polarised, 9 steps): 45 s on 16 vCPUs (AMD EPYC).", "r²SCAN single point, 5 runs (spin-polarised, light settings): from 61 s (12 atoms, 250 k-points) to 2.9 min (24 atoms, 128 k-points) on 16 vCPUs (AMD EPYC), summing to 7.4 min.", "r²SCAN single point with band energies (12 atoms, 480 k-points, bands at 222 k-points, spin-polarised): 43 s on 16 vCPUs (AMD EPYC).", "Together these used 6.5 vCPU-hours."]}}